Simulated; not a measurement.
{"formula": "ScAu", "space_group": "Pm-3m", "property": "surface energy and work function", "of": {"face": "(1 1 1)", "termination": "half a plane of Au, with Sc at 0.98 Å beneath it as cut"}, "method": {"name": "r²SCAN on a slab", "program": "dft", "known_error": "In our r²SCAN tests, work functions were 0.2 eV too low on average and up to 0.7 (37 faces of 16 crystals), and five elements' mean surface energies within 21% of measurement; compounds' are untested."}, "notes": ["The surface stress is rough: in our test on one face of a metal, it went from 0.8 to 1.9 N/m with the mesh and the thickness.", "The cut leaves half of one plane on each side, and a face that ends in a whole plane can have very different values.", "The cut breaks 30.3 Sc–Au (2.93 Å), 15.1 Au–Au (3.38 Å) and 15.1 Sc–Sc (3.38 Å) bonds per nm², for the two new faces together.", "The slab is bare and stoichiometric. A learned potential (PET-OMat) chose its cut and starting positions, from which r²SCAN relaxed it. A reconstruction may have been missed, and no other thickness was tried.", "The values leave out spin–orbit coupling."], "structure": {"cell": {"a": 3.384}, "sites": [["Sc", "1a", 0, 0, 0], ["Au", "1b", 0.5, 0.5, 0.5]], "relaxed_in": "r²SCAN", "starting_structure": "a measured one from the Crystallography Open Database", "slab": {"atoms": 32, "thickness_A": 15.6, "surface_cell": {"a": 4.79, "b": 8.29, "gamma": 90.0}}}, "values": {"surface_energy_J_per_m2": 1.33, "work_function_eV": 3.24, "tensile_surface_stress_averaged_over_directions_N_per_m": 1.9, "outer_atoms_move_out_from_slab_middle_A": {"Au": -0.4}}, "ground_state": {"method": "r²SCAN", "program": "dft", "energy_above_hull_meV_per_atom": 0, "magnetic_order": "none"}, "notes_on_the_results": {"notes": ["Another cut of this face gives 1.36 J/m², as the mean of its two sides."]}, "run_times": {"this_property": ["The learned potential PET-OMat, first guess at the structure, which DFT may not use (2 atoms): 7 s on 4 vCPUs (Intel Xeon).", "The learned potential PET-OMat, screening and relaxations of candidate slabs, 3 runs (at most 112 atoms): from 18 s (1 face) to 32 s (7 faces) on 16 vCPUs, summing to 73 s.", "r²SCAN relaxation in a fixed cell, 5 runs (cell with vacuum): from 11 s (10 atoms, 121 k-points, 4 steps) to 74 s (32 atoms, 40 k-points, 6 steps) on 16 vCPUs (AMD EPYC), summing to 2.4 min.", "r²SCAN single point, 4 runs (cell with vacuum): from 17 s (16 atoms, 144 k-points) to 48 s (32 atoms, 84 k-points) on 16 vCPUs (AMD EPYC), summing to 1.9 min.", "r²SCAN single point, 6 runs: from 12 s (2 atoms, 5,120 k-points) to 53 s (4 atoms, 2,856 k-points) on 4 vCPUs (AMD EPYC), summing to 2.7 min.", "Together these used 99 vCPU-minutes.", "These runs were for 5 cuts of its faces together."]}}